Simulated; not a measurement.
{"material": "amorphous SiO₂/largely crystalline HfO₂ with an oxide layer of Be, at 10.9×10¹⁴ cations/cm²", "family": "thinner and thicker dipole layers between amorphous silica and largely crystalline hafnia", "design": {"dopant": "Be", "codopant": null, "share": 50, "cations": 12}, "added_cations_1e14_per_cm2": {"Be": 10.88}, "method": "Learned potentials made this structure. NEP89 quenched the two films, and PET-MAD relaxed them, and then, with every mass set to 25 u, melted the middle of the stack at 5000 K, held it at 3200 K for 4.5 ps, cooled it to 1400 K in 9 ps and then to 100 K, and relaxed it. r²SCAN at 500 eV (PAW, Γ point, dipole correction) then relaxed it for up to 12 steps, towards 0.12 eV/Å. Atoms tagged 0 stayed where the potentials put them, and those tagged 2 moved as one body. The undoped stacks' and crystalline oxides' values were calculated beforehand in the DFT code, with the same PAW files. A threshold shift is the vacuum step of a blank, which is the same stack with a layer of HfO₂, less this stack's. The blank's layer has as many cations as this one. What HSE06 adds to the blank is taken from a blank with eight. No cell was tested for whether bonds still join the silica to the hafnia.", "check_against_measurements": "At this dose the method failed its check. With La, Al and Y, mean shifts from the blank were 0.37 V off, where predicting no shift gives 0.29, though the three came out in the measured order. From the stack with no layer, which wasn't the check's zero, they were 0.20 V off. The measured values were interpolated or scaled from other doses, and the other elements and quantities are unchecked at this one. No measured shift was compared for Be.", "limits": "There is no silicon channel, gate metal or fixed charge, and the layer was put at the interface by hand. The potentials have no explicit long-range electrostatics. PET-MAD's energies favour large dipoles more than r²SCAN's do, so it probably exaggerates differences between layers. The slab's free faces can set its gap. The melt's height is fixed by an assumed volume for each oxide, which the added thickness mostly repeats.", "note": "This is one small glass. Its step scatters from glass to glass by 0.6 to 1.2 V, depending on the layer, so only the mean of many is a prediction. A state's shares are as the DFT code divides it among the atoms, and another division would give other shares.", "zero_of_the_shifts": "The blank only adds HfO₂ to HfO₂, which should shift nothing, yet its vacuum step lies 0.41 ± 0.05 V from that of the stack with no layer, for an unknown cause. So the zero of these shifts is unsure by about that much, and those from the blank were mostly more negative than the measured ones. This layer's mean shift is negative from the blank and positive from the stack with no layer, so the calculation doesn't show which way it moves a threshold.", "threshold_shift_of_all_cells_V": {"mean": -0.054, "standard_error": 0.084, "cells": 128, "mean_from_the_stack_with_no_layer": 0.356}, "r2SCAN": {"vacuum_step_hafnia_less_silica_eV": -1.618, "slab_gap_eV": 3.848, "highest_filled_state_shares": {"O": 0.94, "Si": 0.02, "Hf": 0.02, "Be": 0.02}, "lowest_empty_state_shares": {"O": 0.41, "Si": 0.0, "Hf": 0.58, "Be": 0.01}, "threshold_shift_V": -0.469, "largest_force_left_eV_per_angstrom": 0.169, "dopants": {"Be": {"effective_coordination_number": 3.37, "oxygen_bond_angstrom": 1.592, "share_of_its_oxygens_on_Si": 0.36, "share_of_its_oxygens_on_Hf": 0.68}}, "Si_O_Si_bridges": 40, "oxygens_on_one_Si": 16, "O_O_bonds": 0}, "structure_from_the_learned_potentials": {"cell_angstrom": [10.5, 10.5, 28.0], "elements": "O O Si O Si O O O O O Si Si O O O O O O O Si O O Si O O O O O Si O O O O Si O Si O Si O O Si O O O Si O O O Si O Si Si Si Si Si O O O O O O O O O Si Si Si Si O Si O Si O O O Hf O O O O O O O Hf Hf O O O O O Hf Hf O O O O O O Hf Hf O O Hf O Hf O O Hf Hf O Hf Hf O O Hf O Hf O O Hf O O O O O O Hf O Hf O O Hf O O O Hf O Hf Hf O O Hf Hf O O O Be O Be O Be Be Be O Be O Be Be O Be Be Be Be O O O O O", "tags": "111011001000011111000100110010101011101010011011010000000011000001111111212212121112222111212211112111111221122112221222212122221122111211222112111111111111111111111111", "positions_angstrom": [[2.39, 3.52, 11.852], [10.246, 4.653, 9.435], [2.435, 0.286, 9.303], [2.556, 7.418, 8.605], [9.914, 1.525, 11.924], [8.861, 8.185, 17.818], [2.048, 0.667, 7.778], [3.734, 3.728, 5.844], [1.395, 9.598, 9.747], [0.396, 8.59, 7.56], [4.088, 7.032, 8.254], [5.14, 9.681, 6.725], [4.251, 5.845, 7.167], [7.869, 6.963, 15.821], [3.865, 10.054, 9.589], [4.823, 2.9, 12.668], [0.147, 7.296, 9.775], [0.891, 5.645, 11.61], [7.866, 5.01, 7.455], [4.957, 4.532, 6.528], [5.914, 10.472, 7.927], [8.21, 0.018, 9.212], [1.022, 4.642, 8.418], [4.654, 8.32, 7.464], [6.791, 1.778, 10.72], [6.263, 9.121, 10.123], [7.579, 8.41, 7.756], [7.849, 2.363, 8.194], [7.606, 8.337, 16.71], [9.134, 9.117, 5.683], [0.993, 1.218, 12.132], [1.551, 3.405, 7.506], [7.109, 4.431, 9.777], [1.189, 8.236, 8.908], [4.96, 0.377, 11.828], [10.214, 5.915, 10.5], [4.369, 8.302, 11.579], [7.139, 3.821, 8.274], [3.604, 5.802, 11.632], [9.204, 5.132, 5.312], [2.304, 4.975, 11.133], [6.347, 9.361, 5.65], [3.873, 10.435, 6.052], [2.256, 4.892, 9.496], [4.864, 9.642, 10.787], [7.524, 7.031, 5.569], [6.242, 6.329, 11.615], [9.448, 1.924, 10.425], [2.306, 0.413, 6.194], [2.43, 1.672, 10.038], [7.704, 5.474, 5.906], [7.001, 9.549, 8.75], [0.225, 5.644, 5.7], [2.143, 3.384, 5.964], [7.676, 8.526, 6.13], [5.615, 3.677, 7.745], [6.231, 4.824, 5.5], [2.024, 1.841, 5.46], [4.916, 6.651, 9.538], [6.789, 1.462, 13.434], [0.423, 7.21, 5.244], [0.58, 5.734, 7.293], [1.295, 9.807, 5.528], [1.266, 4.502, 5.135], [0.193, 8.676, 5.968], [4.785, 6.801, 11.137], [7.308, 5.146, 11.212], [8.042, 1.559, 9.657], [8.787, 5.858, 11.244], [5.872, 1.702, 12.108], [9.001, 0.317, 12.523], [3.717, 9.419, 15.162], [9.264, 6.749, 21.03], [3.7, 8.09, 18.89], [7.514, 9.502, 22.804], [5.767, 8.213, 22.424], [3.818, 5.502, 19.159], [2.269, 4.23, 20.841], [2.421, 6.416, 16.83], [4.018, 1.819, 22.863], [0.788, 0.234, 19.16], [2.993, 9.786, 16.615], [3.014, 3.949, 16.782], [9.27, 2.971, 22.428], [0.516, 0.386, 21.33], [5.772, 4.221, 20.844], [0.52, 1.82, 22.857], [5.451, 5.744, 16.937], [0.252, 10.391, 14.313], [7.324, 6.162, 19.195], [9.265, 8.214, 22.423], [9.191, 6.102, 18.27], [4.012, 9.504, 22.798], [7.516, 7.062, 22.851], [0.345, 2.112, 16.091], [4.021, 7.802, 15.047], [3.937, 0.481, 19.157], [1.309, 2.844, 18.589], [7.516, 5.63, 21.324], [3.934, 5.851, 15.461], [8.514, 2.075, 18.552], [4.921, 2.769, 18.619], [5.524, 6.888, 18.643], [6.256, 8.316, 17.589], [2.196, 6.759, 18.748], [4.013, 7.064, 22.85], [4.016, 4.259, 22.796], [3.085, 3.566, 18.719], [6.655, 0.807, 15.523], [0.512, 9.505, 22.795], [4.014, 5.633, 21.324], [9.761, 6.644, 14.62], [8.172, 4.576, 17.4], [7.52, 1.817, 22.865], [4.017, 0.386, 21.336], [0.518, 4.26, 22.792], [7.071, 5.008, 15.626], [5.77, 9.472, 20.846], [2.267, 6.752, 21.026], [5.77, 2.968, 22.431], [2.269, 1.5, 21.042], [1.004, 8.273, 17.953], [5.766, 6.746, 21.034], [0.474, 5.765, 19.199], [2.264, 9.476, 20.84], [9.268, 4.225, 20.841], [2.269, 2.971, 22.426], [5.769, 1.496, 21.049], [2.515, 9.786, 18.517], [4.985, 10.378, 15.002], [9.267, 1.5, 21.044], [7.518, 0.383, 21.337], [10.293, 6.274, 16.604], [2.373, 2.104, 14.087], [8.601, 1.284, 15.083], [2.265, 8.216, 22.42], [6.621, 3.026, 16.006], [6.908, 2.96, 17.972], [0.515, 5.635, 21.318], [7.521, 4.258, 22.799], [9.26, 9.475, 20.844], [10.354, 1.629, 18.02], [1.637, 3.472, 15.328], [0.517, 7.064, 22.846], [5.55, 5.104, 14.328], [2.556, 9.83, 14.045], [5.74, 4.128, 13.11], [6.25, 0.989, 17.539], [1.971, 2.137, 11.322], [9.389, 8.169, 13.496], [3.264, 3.232, 13.218], [1.659, 0.723, 13.659], [1.224, 9.198, 14.541], [0.952, 7.821, 15.084], [9.586, 9.661, 13.406], [10.055, 10.403, 16.925], [5.015, 1.213, 18.401], [9.584, 4.012, 13.76], [8.491, 5.002, 14.254], [10.136, 9.113, 17.704], [10.002, 0.719, 15.532], [8.358, 1.53, 13.591], [1.096, 7.235, 16.481], [0.347, 4.687, 14.356], [9.419, 2.69, 12.979], [3.067, 4.541, 14.216], [7.024, 4.038, 12.318], [7.602, 9.565, 15.741]]}, "structure_after_r2SCAN": {"cell_angstrom": [10.5, 10.5, 28.0], "elements": "O O Si O Si O O O O O Si Si O O O O O O O Si O O Si O O O O O Si O O O O Si O Si O Si O O Si O O O Si O O O Si O Si Si Si Si Si O O O O O O O O O Si Si Si Si O Si O Si O O O Hf O O O O O O O Hf Hf O O O O O Hf Hf O O O O O O Hf Hf O O Hf O Hf O O Hf Hf O Hf Hf O O Hf O Hf O O Hf O O O O O O Hf O Hf O O Hf O O O Hf O Hf Hf O O Hf Hf O O O Be O Be O Be Be Be O Be O Be Be O Be Be Be Be O O O O O", "tags": "111011001000011111000100110010101011101010011011010000000011000001111111212212121112222111212211112111111221122112221222212122221122111211222112111111111111111111111111", "positions_angstrom": [[2.518, 3.47, 11.876], [10.234, 4.641, 9.419], [2.467, 0.278, 9.296], [2.556, 7.418, 8.605], [10.067, 1.344, 11.87], [9.263, 7.913, 17.934], [2.048, 0.667, 7.778], [3.734, 3.728, 5.844], [1.403, 9.606, 9.74], [0.396, 8.59, 7.56], [4.088, 7.032, 8.254], [5.14, 9.681, 6.725], [4.251, 5.845, 7.167], [8.226, 6.66, 16.005], [3.875, 10.01, 9.622], [5.031, 2.812, 12.668], [0.199, 7.279, 9.802], [0.856, 5.531, 11.625], [7.866, 5.01, 7.455], [4.957, 4.532, 6.528], [5.914, 10.472, 7.927], [8.24, -0.006, 9.167], [1.022, 4.642, 8.418], [4.654, 8.32, 7.464], [6.908, 1.711, 10.733], [6.289, 9.091, 10.118], [7.579, 8.41, 7.756], [7.849, 2.363, 8.194], [7.98, 8.067, 16.866], [9.134, 9.117, 5.683], [1.159, 1.095, 12.088], [1.551, 3.405, 7.506], [7.095, 4.418, 9.772], [1.189, 8.236, 8.908], [5.055, 0.307, 11.847], [10.22, 5.898, 10.488], [4.42, 8.26, 11.606], [7.139, 3.821, 8.274], [3.545, 5.824, 11.651], [9.204, 5.132, 5.312], [2.306, 4.916, 11.157], [6.347, 9.361, 5.65], [3.873, 10.435, 6.052], [2.242, 4.864, 9.519], [4.894, 9.591, 10.798], [7.524, 7.031, 5.569], [6.196, 6.196, 11.655], [9.56, 1.816, 10.397], [2.306, 0.413, 6.194], [2.513, 1.677, 10.008], [7.704, 5.474, 5.906], [7.001, 9.549, 8.75], [0.225, 5.644, 5.7], [2.143, 3.384, 5.964], [7.676, 8.526, 6.13], [5.615, 3.677, 7.745], [6.231, 4.824, 5.5], [2.024, 1.841, 5.46], [4.906, 6.641, 9.548], [6.984, 1.297, 13.429], [0.423, 7.21, 5.244], [0.58, 5.734, 7.293], [1.295, 9.807, 5.528], [1.266, 4.502, 5.135], [0.193, 8.676, 5.968], [4.776, 6.749, 11.149], [7.353, 5.119, 11.198], [8.124, 1.53, 9.634], [8.769, 5.931, 11.167], [6.034, 1.575, 12.132], [9.202, 0.098, 12.465], [3.985, 9.234, 15.12], [9.594, 6.181, 21.016], [4.002, 7.624, 18.862], [7.845, 8.934, 22.789], [6.097, 7.645, 22.41], [4.154, 5.021, 19.16], [2.599, 3.661, 20.826], [2.774, 6.082, 16.718], [4.349, 1.251, 22.848], [0.902, -0.48, 19.084], [3.295, 9.468, 16.613], [3.056, 3.536, 16.921], [9.601, 2.402, 22.414], [0.846, -0.183, 21.315], [6.103, 3.653, 20.829], [0.85, 1.251, 22.843], [5.728, 5.512, 16.922], [0.507, 10.161, 14.229], [7.66, 5.69, 19.194], [9.595, 7.646, 22.408], [9.541, 5.783, 18.24], [4.342, 8.935, 22.784], [7.846, 6.493, 22.836], [0.576, 1.854, 16.094], [4.354, 7.645, 14.928], [4.317, -0.026, 19.165], [1.781, 1.97, 18.708], [7.846, 5.062, 21.309], [4.288, 5.732, 15.378], [8.853, 1.688, 18.542], [5.219, 2.337, 18.612], [5.865, 6.51, 18.711], [6.665, 7.986, 17.801], [2.54, 6.244, 18.665], [4.344, 6.495, 22.835], [4.346, 3.69, 22.781], [3.373, 3.038, 18.756], [6.943, 0.525, 15.563], [0.842, 8.936, 22.78], [4.345, 5.064, 21.309], [10.034, 6.403, 14.637], [8.534, 4.213, 17.404], [7.851, 1.249, 22.85], [4.347, -0.183, 21.322], [0.848, 3.692, 22.777], [7.366, 4.718, 15.706], [6.1, 8.904, 20.831], [2.597, 6.184, 21.012], [6.101, 2.399, 22.416], [2.599, 0.931, 21.027], [1.388, 7.817, 17.938], [6.096, 6.177, 21.019], [0.81, 5.266, 19.158], [2.594, 8.907, 20.826], [9.599, 3.656, 20.826], [2.6, 2.403, 22.412], [6.1, 0.928, 21.034], [2.852, 9.325, 18.509], [5.236, 10.215, 14.996], [9.597, 0.932, 21.03], [7.848, -0.186, 21.322], [10.654, 5.933, 16.587], [2.6, 1.914, 14.024], [8.859, 0.938, 15.029], [2.596, 7.647, 22.405], [6.914, 2.726, 16.082], [7.253, 2.617, 18.042], [0.846, 5.066, 21.304], [7.851, 3.69, 22.784], [9.591, 8.907, 20.829], [10.664, 1.168, 17.973], [1.859, 3.236, 15.315], [0.847, 6.496, 22.831], [5.879, 4.883, 14.365], [2.8, 9.646, 14.047], [6.007, 3.985, 13.113], [6.617, 0.637, 17.585], [2.109, 2.086, 11.332], [9.611, 7.951, 13.549], [3.477, 3.114, 13.21], [1.879, 0.534, 13.61], [1.47, 8.963, 14.517], [1.238, 7.578, 15.078], [9.801, 9.445, 13.37], [10.418, 10.018, 16.826], [5.373, 0.788, 18.448], [9.796, 3.782, 13.745], [8.734, 4.766, 14.299], [10.591, 8.89, 17.915], [10.275, 0.417, 15.482], [8.554, 1.277, 13.561], [1.426, 6.936, 16.459], [0.59, 4.435, 14.293], [9.572, 2.469, 12.97], [3.341, 4.338, 14.291], [7.262, 3.976, 12.292], [7.83, 9.256, 15.853]]}, "run_times": ["melt and quench of 2 cells with the learned potential PET-MAD, 64 runs (168 atoms): 2,757 to 4,748 s each on 4 vCPUs (AMD EPYC, Intel Xeon).", "r²SCAN relaxation, 128 runs (168 atoms): 110 to 756 s each on 16 vCPUs (AMD EPYC, Intel Xeon).", "HSE06 single point, 4 runs (168 atoms): 396 to 638 s each on 16 vCPUs (AMD EPYC, Intel Xeon)."]}